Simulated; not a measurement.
{"formula": "Si3N4", "space_group": "P31c", "property": "point defect", "of": {"defect": "Be on Si's site", "site": ["Si", "6c", 0.0863, 0.8329, 0.2921]}, "method": {"name": "HSE06 supercell at one k-point, with the atoms relaxed from where r²SCAN left them after a search in PBEsol, and corrected for its size, with r²SCAN's changes of energy in a larger supercell of 168 atoms", "program": "VASP 6.6.1, with our DFT code for the band gap and the permittivities, and pydefect 0.10.1 for the correction", "known_error": "This sort of defect wasn't checked systematically, but donors' levels deeper than 0.1 eV were 0.3 eV from measured ones on average, and anion vacancies' 0.5 eV; those tests had no larger supercell and no relaxation in the hybrid. This method failed a later check on impurities of many sorts, though it would have passed without the cases in Ge. It missed 11 of 52 measured levels, and we allowed at most a fifth. With each missed one put at a band edge, it was off by 17% of the gap on average, and a guess of mid-gap by 24%. That leaves out 54 more, which it hadn't settled or hadn't been run for. Of the 33 in hosts other than Ge it missed 2, and was off by 9%, against that guess's 24%."}, "notes": ["Each charge's spin was chosen at a k-point that splits degenerate levels, and in PBEsol unless another came close there, so a higher one may be the true one. Only the nearest neighbours are listed, so longer bonds may be left out. An element's sites are numbered in the order in which the structure lists them.", "The remaining notes are on the crystal's structure and ground state.", "The gap in r²SCAN is typically 20 to 30% too narrow, by our tests."], "caution": "Some of these results are doubtful; see the notes after them.", "structure": {"cell": {"a": 7.752, "c": 5.62}, "sites": [["Si", "6c", 0.082, 0.5125, 0], ["Si", "6c", 0.0863, 0.8329, 0.2921], ["N", "2a", 0, 0, 0.2927], ["N", "2b", "1/3", "2/3", 0.9444], ["N", "6c", 0.0034, 0.6852, 0.0386], ["N", "6c", 0.0455, 0.3902, 0.2727]], "relaxed_in": "r²SCAN", "starting_structure": "a calculated one from the Materials Project"}, "values": {"host_band_gap_eV": 6.13, "stable_charges": [0, -1, -2], "further_charges_may_be_stable": true, "transition_levels": [{"charges": "0/-1", "above_valence_band_eV": 0.79, "below_conduction_band_eV": 5.35}, {"charges": "-1/-2", "above_valence_band_eV": 1.65, "below_conduction_band_eV": 4.49}], "capture_of_a_carrier": {"charge_before": -1, "captures": "electron", "zero_phonon_line_eV": 4.49, "relaxation_energy_eV": 0.94, "mean_phonon_energy_meV": 94, "huang_rhys_factor": 10.0, "classical_barrier_to_nonradiative_capture_eV": 3.35, "emission_peak_if_radiative_eV": 3.55, "emission_width_at_300_K_eV": 0.72}}, "ground_state": {"method": "r²SCAN", "program": "our DFT code", "energy_above_hull_meV_per_atom": 0, "magnetic_order": "none"}, "notes_on_the_results": {"notes": ["Charges from 0 to −2 were calculated, in a supercell of 84 atoms whose images lie 9.6 Å apart. There, at one mean-value k-point, away from Γ, VASP relaxed 35 defect structures with PBEsol, and then, with r²SCAN, the best at each charge that the defect held. A relaxation stops, often at its first step in the second functional, once it is predicted to gain under 4 meV more in the first or 8 meV in the second, and that gain is counted. One that runs out of steps may have up to 50 meV left. The size correction (after Kumagai and Oba) uses a static permittivity of 7.6 to 7.8 by axis. Each of two sites of Si had its own search through the charges. The numbers here are for the site Si2, on which the defect costs least in r²SCAN, to within 0.05 eV, at a charge of 0.", "VASP then relaxed the perfect cell and three of the defect's structures in HSE06, on the same lattice. The perfect cell's atoms moved by up to 0.01 Å, which gained 0.00 eV, and the defect's structures were given the same moves beforehand. The valence-band top is the perfect cell's highest level, moved by r²SCAN's step from its k-point to the true top, and the gap of 6.1 eV is HSE06's by our DFT code.", "With r²SCAN, VASP also relaxed the states that are stable or nearly so in a larger supercell, of 168 atoms whose images lie 13.4 Å apart, and corrected them likewise. That changed their energies by +0.02 eV at 0, +0.01 eV at −1 and 0.00 eV at −2. HSE06 wasn't run in that cell, and its energies at those charges are given the same changes.", "As the Fermi level rises through the gap, the defect's charge goes from 0 to −1, then −2. (0/−1) lies 0.79 eV above the valence-band top and 5.35 eV below the conduction-band bottom. (−1/−2) lies 1.65 eV above the valence-band top and 4.49 eV below the conduction-band bottom. No positive state was found to be stable in the gap.", "Counting from the valence-band top, the study from r²SCAN's energies, in the same gap, has (0/−1) at 0.98 eV; (−1/−2) at 1.85 eV.", "At a charge of −2, it has 4 N at 1.72 to 1.75 Å, where Si had 4 N at 1.73 Å. At a charge of −1, with one unpaired electron and 63% of the atoms' spin on one N, it has 4 N at 1.70 to 1.81 Å, where Si had 4 N at 1.73 Å. At a charge of 0, with two unpaired electrons and 67% of the atoms' spin on two N, it has 4 N at 1.68 to 1.82 Å, where Si had 4 N at 1.73 Å.", "The defect's own relaxation in HSE06 gained 0.14 eV at 0, 0.04 eV at −1 and 0.00 eV at −2.", "At a charge of −1 the defect can capture an electron from the conduction-band bottom, which frees 4.49 eV. The atoms then move, by 1.1 amu^½ Å in mass-weighted distance, and give 0.94 eV to phonons, so the emission peaks at 3.55 eV. Of that relaxation, 0.25 eV is the correction for the cell's size, mostly for the ions' polarisation beyond it. The motion and its forces are only those within the cell. By the forces that set off that motion, the phonons' mean energy is 94 meV, and so the Huang–Rhys factor is 10. That makes the band 0.70 eV wide at half its height in the cold, and 0.72 eV at 300 K. The two states' parabolas cross 3.4 eV up, which is the classical barrier to capture without light. Any error in HSE06's gap passes into these energies. Stiff modes rule the phonons' mean energy, so the Huang–Rhys factor is a lower bound. In our one test, HSE06 put the emission of C in GaN 0.6 eV too low.", "No run was made at a positive charge, since the search stops where PBEsol shows no level of the defect's own for more holes, so such a state isn't ruled out.", "The levels on the other site are only for information, and are from r²SCAN's energies in the first supercell, counted from HSE06's valence-band top. On Si1 it costs 0.29 eV more in mid-gap, and has (0/−1) at 0.26 eV; (−1/−2) at 1.78 eV.", "HSE06 often makes so wide a gap too narrow, by a few tenths of an eV or, in the widest, by over 2 eV, so levels may lie further from one edge or both than is given, and one just inside the true gap may be missed.", "Another form of this crystal is 3 meV per atom lower, so this one may be unstable to a distortion that this supercell can't hold.", "The functionals r²SCAN, HSE06 and DD-RSH-CAM agree that this defect can turn negative (an acceptor level), and that it is stable at a charge of 0, −1 and −2. A level counts here however deep it is, and needn't dope the crystal. Further charges may be stable in each. Of the levels that can be compared, (0/−1) differs most: r²SCAN, HSE06 and DD-RSH-CAM put it 16%, 13% and 22% of the way up their gaps, and differ by 9% of the gap. These results aren't independent: each hybrid starts from r²SCAN's structures and spins and tries no other charge, and r²SCAN takes HSE06's band edges.", "Across a series of dopants on Si's site in this crystal, r²SCAN, HSE06 and DD-RSH-CAM mostly agree on the trend of the levels that all three give as values. Among 11 dopants, 38 pairs of those levels have the same charges and lie at least 5% of the gap apart in some functional, and all three put 37 of these pairs in the same order. That leaves out any level that one of them doesn't settle, on which they may agree less. On whether a dopant can turn positive, negative, both or neither anywhere in the gap, they agree for 6 of the 7 whose stable charges all three give."]}, "run_times": {"this_property": ["Our DFT code, r²SCAN single point (28 atoms, 36 k-points): 8 s on 4 vCPUs (AMD EPYC).", "Our DFT code, HSE06 single point with band energies (28 atoms, 24 k-points, bands at 1 k-point): 51 s on 16 vCPUs (AMD EPYC).", "Our DFT code, r²SCAN single point with band energies (28 atoms, 80 k-points, bands at 4 k-points): 10 s on 4 vCPUs (AMD EPYC).", "Our DFT code, r²SCAN DFPT Γ-point phonons, permittivity and Born charges with their ground state (28 atoms, 36 k-points, further k-points of its own for the field's response): 52 s on 16 vCPUs (AMD EPYC).", "pydefect, finite-size charge corrections, 20 runs: 2 to 3 s each on 4 vCPUs (AMD EPYC), summing to 52 s.", "Its runs, timed or not, include those on the perfect crystal, and the semilocal search for the defect's structures."]}}